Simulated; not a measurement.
{"molecule": "BrCN", "what": "The cross section and rate for the ionisation of cyanogen bromide by electrons, with its polarisability, in the gas", "formula": "CBrN", "smiles": "BrC#N", "about": "Each species is calculated as one molecule in vacuum, in its lowest form found. Molecules are chosen to fill series, and some have never been made.", "series": ["The ions of the nitriles XCN, in the gas"], "method": {"structure": "The lowest form found of the neutral, a singlet, from starts that the learned potential OrbMol-v2 proposed. It was relaxed in ωB97X-D3(BJ), in PySCF.", "cross_section": "The binary-encounter-Bethe (BEB) model of Kim and Rudd (Phys. Rev. A 50, 3954), a formula with no fitted constant, on the binding and kinetic energies of Hartree–Fock orbitals from PySCF 2.15.1. Those are in def2-TZVP. The level with the largest share (96%) of the orbital that ωB97X-D3(BJ)'s ion lacks is moved to ωB97M-V's vertical ionisation energy, as is any that lies above that, and the others keep Hartree–Fock's energies, which are often too deep. The rates depend strongly on those levels, so they're rougher than the peak. It's the total over all the ions that a collision gives, but leaves out excitation followed by autoionisation. Orbitals of like energies are listed together. Atoms beyond Ne have that basis uncontracted, and SBKJC core potentials, after Huo and Kim (Chem. Phys. Lett. 319, 576). Ionisation from those cores is left out.", "on_G₀W₀'s_levels": "The same sum, on ωB97X-D3(BJ)'s orbitals in that basis, with their binding energies from PySCF's G₀W₀ (density-fitted, by analytic continuation), and with no level moved. Each estimates a band of the photoelectron spectrum, without spin–orbit coupling, though beyond about 20 eV a real band often breaks up into satellites. Levels that DFT puts deeper than 40 eV only keep DFT's energies, and are marked so. A level's make-up is Löwdin's, in the free atoms' orbitals.", "dipole_and_polarisability": "ωB97M-V without its VV10 term, in PySCF, with all electrons in x2c-TZVPPall and diffuse functions. The polarisability is the electronic part alone, from the dipole in small static fields."}, "checks_against_measurements": ["On 13 measured peak cross sections of main-group molecules (etchants, CO2 and halides of Si, Ga, Ge and Sn), BEB on Hartree–Fock's levels is off by a mean of 1.54 Å² (20.6%), and it misses the limits that were set beforehand (20% in values, 50% in their differences, and 85% of those with the right sign). Its mean signed error is -9.8%, and its largest is 3.71 Å². Its differences between related molecules are 38% off, and 10 of the 11 that are clearly not zero have the right sign. On those 13, BEB on G₀W₀'s levels is off by 22.7%, and misses the limits too. On 7 more (alcohols, oxides of nitrogen and C2H2), which are too few to judge, the two are off by 12.5% and 20.6%, or 16.1% and 19.5% with a rough value for SiMe4.", "The rates, and the cross sections away from the peak, aren't checked.", "On 240 measured photoelectron bands up to 20 eV, of 50 small closed-shell molecules with no metal (matched in order), G₀W₀ is off by a mean of 0.24 eV (1.6%) and at most 1.0 eV, which passes the limit of 3% that was set beforehand. On 58 measured first bands of closed shells, many with heavy atoms, G₀W₀ is off by a mean of 0.15 eV (1.3%) and at most 0.5 eV, which passes the limit of 3% that was set beforehand. Radicals' aren't checked.", "On 16 measured polarisabilities (of hydrides, halides, three metallocenes and OsO4), ωB97M-V is off by a mean of 0.31 Å³ (3.6%), which passes the limit of 6% that was set beforehand, as do its trends. Its mean signed error is -2.2%, and its largest is 0.93 Å³. Its differences between related molecules are 11% off, and 23 of the 23 that are clearly not zero have the right sign."], "vertical_ionisation_energy_eV": {"ωB97M-V": 11.76, "PBE0-D3(BJ)": 11.67, "r²SCAN-D4": 11.6, "B2GP-PLYP-D3(BJ)": 11.88, "CCSD(T)": 11.92}, "Hartree–Fock_orbitals_[binding_eV,kinetic_eV,electrons]": [[12.2, 29.1, 4, "moved to the ionisation energy"], [15.1, 27.1, 4], [15.7, 51.7, 2], [19.4, 33.2, 2], [30.9, 20.7, 2], [34.1, 57.4, 2], [308.3, 435.8, 2], [424.5, 602.1, 2]], "BEB_cross_section_Å²": {"12 eV": 0.0437, "15 eV": 0.619, "20 eV": 2.08, "30 eV": 4.22, "50 eV": 6.02, "70 eV": 6.43, "100 eV": 6.29, "200 eV": 5.01, "500 eV": 2.94, "1000 eV": 1.78}, "its_peak": {"eV": 76, "Å²": 6.45}, "BEB_rate_coefficient_for_Maxwellian_electrons_m³_per_s": {"kT = 2 eV": {"value": 8.9e-17, "with_the_methods'_highest_and_lowest_ionisation_energies": [8.1e-17, 9.7e-17]}, "kT = 3 eV": {"value": 9.2e-16, "with_the_methods'_highest_and_lowest_ionisation_energies": [8.7e-16, 9.8e-16]}, "kT = 5 eV": {"value": 7.1e-15, "with_the_methods'_highest_and_lowest_ionisation_energies": [6.9e-15, 7.4e-15]}, "kT = 10 eV": {"value": 4.1e-14, "with_the_methods'_highest_and_lowest_ionisation_energies": [4e-14, 4.2e-14]}}, "on_G₀W₀'s_levels": {"G₀W₀_levels_[binding_eV,kinetic_eV,electrons,make-up]": [[12.0, 30.2, 4, "60% Br 4p, 30% N 2p"], [13.9, 53.9, 2, "63% N 2p, 26% N 2s"], [14.5, 28.1, 4, "39% C 2p, 36% Br 4p"], [18.2, 32.5, 2, "46% Br 4p"], [27.1, 28.3, 2, "55% Br 4s, 31% C 2p"], [29.2, 51.4, 2, "34% N 2s, 32% C 2s"], [282.0, 435.2, 2, "99% C 1s", "DFT's"], [392.9, 601.4, 2, "99% N 1s", "DFT's"]], "BEB_cross_section_Å²": {"12 eV": 0.00352, "15 eV": 0.641, "20 eV": 2.24, "30 eV": 4.49, "50 eV": 6.4, "70 eV": 6.83, "100 eV": 6.67, "200 eV": 5.3, "500 eV": 3.11, "1000 eV": 1.88}, "its_peak": {"eV": 76, "Å²": 6.84}, "BEB_rate_coefficient_for_Maxwellian_electrons_m³_per_s": {"kT = 2 eV": 8.7e-17, "kT = 3 eV": 9.5e-16, "kT = 5 eV": 7.5e-15, "kT = 10 eV": 4.4e-14}, "agreement": "Its first level, at 11.98 eV, is 1% above ωB97M-V's vertical ionisation energy without its spin–orbit shift. Its peak is 6% above that on Hartree–Fock's levels, and its rate at kT = 3 eV is 3% above theirs."}, "in_ωB97M-V": {"dipole_moment_D": 3.33, "mean_polarisability_Å³": 5.49}, "atoms_in_ωB97X-D3(BJ)_Å": "Br 0.000 0.000 0.000; C -1.787 0.058 0.001; N -2.937 0.095 0.001", "run_times": ["ωB97X-D3(BJ) relaxations of a neutral species, with its vibrations, and its single points in four functionals and with spin–orbit coupling, and its ions at that structure, its Hartree–Fock orbitals and its dipole in small fields, in PySCF (3 atoms): 74 s on 4 vCPUs (AMD EPYC).", "ωB97X-D3(BJ) single points of a neutral and its cation, with the neutral's Hartree–Fock orbitals and G0W0 levels, in PySCF (3 atoms): 20 s on 4 vCPUs (AMD EPYC)."]}